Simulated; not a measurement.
{"material": "amorphous SiO₂/largely crystalline HfO₂ with an oxide layer of 75% Gd and 25% In", "family": "dipole layers between amorphous silica and largely crystalline hafnia", "design": {"dopant": "Gd", "codopant": "In", "share": 25}, "added_cations_1e14_per_cm2": {"Gd": 5.44, "In": 1.81}, "method": "Learned potentials made this structure. NEP89 quenched the two films, and PET-MAD relaxed them, and then, with every mass set to 25 u, melted the middle of the stack at 5000 K, held it at 3200 K for 4.5 ps, cooled it to 1400 K in 9 ps and then to 100 K, and relaxed it. r²SCAN in VASP at 420 eV (PAW, Γ point, dipole correction) then relaxed it for up to 12 steps, towards 0.12 eV/Å. Atoms tagged 0 stayed where the potentials put them, and those tagged 2 moved as one body. A threshold shift is the vacuum step of a blank, which is the same stack with a layer of HfO₂, less this stack's. The learned potential is poor for open 4f shells, so it melted Y in place of Gd, and only the DFT relaxation tells the two apart. There Gd is trivalent, with its 4f electrons held in the core, so their levels are left out of the gap. Our DFT code has no PAW file of Eu, Gd or Yb with 4f in the core, so VASP calculated these cells. The undoped ones are our DFT code's.", "check_against_measurements": "This method missed its check: for six elements, differences between mean shifts were 0.32 V off, where 0.25 was allowed and predicting no change gives 0.44. That supports a large change's direction, and not its size. The other quantities are unchecked. Measured with Gd alone, in other stacks: about −0.35 V from a cap of unknown dose, though +0.11 V without the gate's silicon overlayer (Caraveo-Frescas et al., Applied Physics Letters, 2012). No measured shift was compared for In.", "limits": "There is no silicon channel, gate metal or fixed charge, and the layer was put at the interface by hand. The potentials have no explicit long-range electrostatics. PET-MAD's energies favour large dipoles more than r²SCAN's do, so it probably exaggerates differences between layers. The slab's free faces can set its gap. The melt's height is fixed by an assumed volume for each oxide, which the added thickness mostly repeats.", "note": "This is one small glass. Its step scatters from glass to glass by 0.6 to 1.2 V, depending on the layer, so only the mean of many is a prediction. A state's shares are of its weight inside VASP's PAW spheres, and another division would give other shares.", "zero_of_the_shifts": "The blank only adds HfO₂ to HfO₂, which should shift nothing, yet its vacuum step lies 0.26 ± 0.05 V from that of the stack with no layer, for an unknown cause. So the zero of these shifts is unsure by about that much, and those from the blank were mostly more negative than the measured ones.", "threshold_shift_of_all_cells_V": {"mean": -0.324, "standard_error": 0.075, "cells": 127, "mean_from_the_stack_with_no_layer": -0.064}, "r2SCAN": {"vacuum_step_hafnia_less_silica_eV": -0.605, "slab_gap_eV": 3.511, "highest_filled_state_shares": {"Si": 0.0, "O": 0.94, "Hf": 0.06, "In": 0.0, "Gd": 0.0}, "lowest_empty_state_shares": {"Si": 0.03, "O": 0.44, "Hf": 0.07, "In": 0.4, "Gd": 0.06}, "threshold_shift_V": -1.416, "largest_force_left_eV_per_angstrom": 0.089, "dopants": {"Gd": {"effective_coordination_number": 5.02, "oxygen_bond_angstrom": 2.267, "share_of_its_oxygens_on_Si": 0.27, "share_of_its_oxygens_on_Hf": 0.73}, "In": {"effective_coordination_number": 4.93, "oxygen_bond_angstrom": 2.138, "share_of_its_oxygens_on_Si": 0.55, "share_of_its_oxygens_on_Hf": 0.73}}, "Si_O_Si_bridges": 41, "oxygens_on_one_Si": 14, "O_O_bonds": 0}, "structure_from_the_learned_potentials": {"cell_angstrom": [10.5, 10.5, 29.0], "elements": "Si O O Si O O Si O O O O O O O O O O O Si Si O Si O O O O Si Si O O Si O O Si Si O Si O Si Si O O O O Si Si O O O O O O O Si Si O O O Si Si Si O O Si O O O Si O O O Si O Hf Hf O Hf O O O Hf O O Hf O O O O O O Hf Hf Hf O O O O Hf O Hf Hf O O Hf Hf O O Hf O Hf Hf O Hf O Hf O Hf O O O O O Hf O O Hf O O O Hf O O O O O O O O O O O Hf O Hf O O In O Gd O O O Gd Gd Gd O O In Gd O Gd O O O", "tags": "11011001011100100110111101100100010001010000011110010010001101101000101011122212211221222112121122221112122112222112111122112212112121122122111211111111111111111111", "positions_angstrom": [[3.953, 9.705, 11.365], [3.63, 6.522, 9.789], [6.627, 9.704, 5.292], [9.203, 1.775, 11.559], [8.104, 6.35, 11.976], [6.718, 4.893, 7.486], [4.509, 2.993, 8.199], [5.89, 2.913, 9.048], [7.6, 8.615, 7.584], [10.448, 0.674, 12.144], [5.588, 6.152, 11.631], [6.881, 9.726, 9.942], [5.556, 5.339, 5.149], [1.045, 4.351, 5.81], [4.009, 9.787, 9.757], [8.348, 3.036, 8.149], [1.243, 9.675, 5.423], [7.449, 4.684, 10.1], [0.336, 6.921, 14.077], [0.204, 8.68, 6.2], [3.971, 8.164, 11.819], [6.852, 10.139, 11.508], [0.253, 5.551, 13.218], [1.023, 7.469, 9.998], [4.457, 6.346, 7.268], [7.851, 0.9, 11.673], [3.969, 6.582, 11.378], [7.862, 9.688, 6.369], [9.864, 2.401, 6.112], [0.398, 4.424, 10.338], [4.021, 10.445, 8.309], [7.293, 3.114, 5.701], [2.915, 6.08, 5.176], [0.558, 2.987, 9.729], [3.371, 5.82, 8.331], [4.822, 3.277, 6.62], [7.117, 3.914, 8.73], [9.705, 2.069, 10.062], [1.555, 5.878, 6.065], [7.018, 6.07, 10.831], [3.652, 4.265, 8.749], [3.831, 10.454, 5.188], [1.917, 5.953, 7.646], [3.85, 1.557, 8.398], [6.113, 4.17, 6.147], [1.333, 0.58, 11.131], [6.966, 7.145, 9.626], [0.314, 8.039, 12.85], [5.313, 10.418, 11.948], [1.891, 1.73, 6.041], [5.171, 9.845, 7.327], [1.66, 2.053, 10.56], [8.015, 0.734, 6.858], [0.844, 2.901, 6.546], [10.157, 0.395, 15.899], [9.223, 9.119, 5.691], [2.683, 10.059, 7.473], [0.941, 3.118, 8.159], [0.291, 8.709, 9.379], [7.668, 8.523, 9.188], [2.395, 0.167, 5.986], [3.157, 5.717, 12.442], [6.972, 6.46, 15.831], [8.362, 2.306, 6.678], [0.838, 10.106, 9.977], [4.749, 7.971, 5.27], [0.517, 7.113, 5.808], [4.431, 6.442, 5.654], [9.186, 8.504, 9.815], [0.293, 8.938, 7.807], [9.121, 2.994, 12.527], [5.069, 9.499, 5.728], [1.013, 8.828, 18.098], [7.541, 9.911, 16.501], [5.983, 9.134, 19.751], [3.671, 9.242, 22.032], [4.788, 7.494, 22.32], [6.153, 0.491, 23.793], [10.209, 7.358, 20.123], [3.67, 5.747, 22.032], [4.786, 0.493, 22.318], [10.457, 1.934, 15.581], [8.663, 8.261, 17.334], [7.452, 9.236, 23.421], [3.671, 2.245, 22.03], [6.0, 9.342, 17.712], [8.921, 5.74, 22.032], [6.198, 2.237, 21.834], [8.596, 0.487, 23.843], [9.439, 7.117, 14.877], [0.631, 2.14, 19.662], [2.203, 9.241, 23.425], [9.76, 9.029, 19.016], [3.347, 3.994, 23.844], [7.991, 4.933, 18.157], [7.47, 2.308, 19.01], [8.596, 3.985, 23.842], [4.786, 3.995, 22.318], [8.601, 7.488, 23.849], [7.448, 2.236, 23.419], [3.283, 5.186, 14.455], [10.089, 0.388, 20.07], [1.81, 3.8, 14.756], [2.2, 2.243, 23.42], [8.763, 6.222, 16.663], [0.904, 3.993, 23.794], [8.923, 9.236, 22.032], [2.369, 10.164, 17.104], [5.312, 6.194, 17.997], [10.04, 7.488, 22.324], [10.036, 3.988, 22.319], [0.952, 9.232, 21.841], [7.451, 5.737, 23.421], [2.057, 3.77, 19.06], [5.29, 7.568, 16.484], [3.352, 7.495, 23.851], [5.679, 2.327, 19.6], [7.713, 8.234, 19.695], [8.99, 10.301, 14.885], [5.073, 7.512, 20.217], [6.199, 9.234, 21.837], [6.159, 7.488, 23.794], [3.805, 4.889, 18.57], [0.118, 5.958, 17.691], [6.154, 3.991, 23.792], [2.2, 5.743, 23.424], [4.719, 2.978, 17.898], [0.948, 2.237, 21.836], [10.271, 2.81, 17.977], [0.714, 5.616, 19.643], [6.199, 5.738, 21.836], [7.148, 1.506, 16.369], [0.949, 5.737, 21.838], [10.206, 3.967, 20.267], [5.075, 4.195, 20.157], [3.347, 0.494, 23.843], [8.92, 2.236, 22.028], [3.466, 8.457, 16.903], [0.909, 7.488, 23.799], [0.905, 0.493, 23.794], [1.841, 1.113, 18.398], [8.436, 3.024, 17.383], [6.452, 8.895, 15.183], [10.037, 0.487, 22.319], [0.996, 10.035, 15.691], [4.716, 3.876, 14.587], [9.442, 9.474, 13.1], [3.036, 5.08, 16.692], [10.297, 6.207, 11.196], [8.899, 4.308, 15.805], [3.269, 1.2, 16.139], [7.507, 9.003, 12.486], [10.216, 3.662, 14.197], [6.705, 7.139, 13.781], [6.82, 6.053, 19.707], [2.509, 6.355, 19.103], [5.076, 0.479, 20.112], [1.852, 7.043, 17.107], [5.107, 2.267, 15.847], [4.637, 6.814, 14.745], [1.811, 2.94, 16.79], [9.383, 0.194, 17.334], [2.626, 10.486, 11.904], [1.655, 6.838, 15.006]]}, "structure_after_r2SCAN": {"cell_angstrom": [10.5, 10.5, 29.0], "elements": "Si O O Si O O Si O O O O O O O O O O O Si Si O Si O O O O Si Si O O Si O O Si Si O Si O Si Si O O O O Si Si O O O O O O O Si Si O O O Si Si Si O O Si O O O Si O O O Si O Hf Hf O Hf O O O Hf O O Hf O O O O O O Hf Hf Hf O O O O Hf O Hf Hf O O Hf Hf O O Hf O Hf Hf O Hf O Hf O Hf O O O O O Hf O O Hf O O O Hf O O O O O O O O O O O Hf O Hf O O In O Gd O O O Gd Gd Gd O O In Gd O Gd O O O", "tags": "11011001011100100110111101100100010001010000011110010010001101101000101011122212211221222112121122221112122112222112111122112212112121122122111211111111111111111111", "positions_angstrom": [[4.015, 9.788, 11.346], [3.624, 6.556, 9.771], [6.627, 9.704, 5.292], [9.255, 1.946, 11.602], [8.062, 6.446, 11.983], [6.718, 4.893, 7.486], [4.509, 2.993, 8.199], [5.887, 2.927, 9.058], [7.6, 8.615, 7.584], [10.469, 0.826, 12.162], [5.55, 6.081, 11.574], [7.011, 9.834, 9.923], [5.556, 5.339, 5.149], [1.045, 4.351, 5.81], [4.027, 9.785, 9.739], [8.348, 3.036, 8.149], [1.243, 9.675, 5.423], [7.483, 4.743, 10.064], [0.438, 7.329, 14.001], [0.204, 8.68, 6.2], [4.185, 8.25, 11.786], [6.926, 10.329, 11.47], [0.257, 5.916, 13.24], [1.119, 7.581, 10.009], [4.457, 6.346, 7.268], [7.85, 1.141, 11.632], [3.998, 6.668, 11.349], [7.862, 9.688, 6.369], [9.864, 2.401, 6.112], [0.563, 4.534, 10.342], [4.021, 10.445, 8.309], [7.293, 3.114, 5.701], [2.915, 6.08, 5.176], [0.637, 3.076, 9.751], [3.371, 5.82, 8.331], [4.822, 3.277, 6.62], [7.117, 3.914, 8.73], [9.744, 2.25, 10.103], [1.555, 5.878, 6.065], [7.0, 6.099, 10.834], [3.652, 4.265, 8.749], [3.831, 10.454, 5.188], [1.917, 5.953, 7.646], [3.85, 1.557, 8.398], [6.113, 4.17, 6.147], [1.328, 0.639, 11.144], [6.91, 7.22, 9.664], [0.413, 8.394, 12.744], [5.36, 10.579, 11.848], [1.891, 1.73, 6.041], [5.171, 9.845, 7.327], [1.713, 2.098, 10.556], [8.015, 0.734, 6.858], [0.844, 2.901, 6.546], [10.27, 0.849, 15.967], [9.223, 9.119, 5.691], [2.683, 10.059, 7.473], [0.941, 3.118, 8.159], [0.313, 8.774, 9.388], [7.686, 8.547, 9.195], [2.395, 0.167, 5.986], [3.128, 5.971, 12.486], [7.043, 6.916, 15.831], [8.362, 2.306, 6.678], [0.758, 10.209, 9.975], [4.749, 7.971, 5.27], [0.517, 7.113, 5.808], [4.431, 6.442, 5.654], [9.219, 8.421, 9.781], [0.293, 8.938, 7.807], [9.195, 3.169, 12.574], [5.069, 9.499, 5.728], [1.102, 9.4, 18.164], [7.636, 10.391, 16.534], [6.056, 9.833, 19.745], [3.736, 9.908, 22.017], [4.853, 8.159, 22.306], [6.218, 1.156, 23.779], [10.237, 7.961, 20.119], [3.734, 6.413, 22.018], [4.851, 1.158, 22.304], [10.6, 2.384, 15.698], [8.704, 8.733, 17.326], [7.517, 9.902, 23.407], [3.736, 2.91, 22.016], [6.047, 9.894, 17.692], [8.986, 6.405, 22.018], [6.262, 2.902, 21.82], [8.661, 1.152, 23.829], [9.543, 7.688, 14.802], [0.735, 2.783, 19.691], [2.268, 9.906, 23.411], [9.846, 9.691, 19.073], [3.412, 4.66, 23.83], [8.095, 5.542, 18.136], [7.528, 2.976, 19.05], [8.661, 4.65, 23.828], [4.85, 4.661, 22.304], [8.666, 8.154, 23.835], [7.513, 2.901, 23.405], [3.348, 5.656, 14.515], [10.18, 1.04, 20.098], [1.917, 4.27, 14.787], [2.265, 2.908, 23.406], [8.857, 6.764, 16.64], [0.969, 4.659, 23.78], [8.987, 9.902, 22.017], [2.47, 10.693, 17.197], [5.411, 6.789, 18.012], [10.105, 8.154, 22.309], [10.101, 4.653, 22.305], [1.016, 9.897, 21.827], [7.516, 6.403, 23.407], [2.152, 4.376, 19.102], [5.386, 8.115, 16.471], [3.417, 8.161, 23.837], [5.743, 2.991, 19.623], [7.842, 9.086, 19.672], [9.087, 10.8, 14.941], [5.196, 8.192, 20.2], [6.264, 9.9, 21.823], [6.224, 8.154, 23.78], [3.89, 5.517, 18.584], [0.2, 6.535, 17.683], [6.219, 4.657, 23.778], [2.265, 6.409, 23.41], [4.779, 3.589, 17.916], [1.012, 2.902, 21.822], [10.333, 3.365, 18.02], [0.8, 6.259, 19.653], [6.263, 6.404, 21.822], [7.311, 2.029, 16.448], [1.014, 6.402, 21.824], [10.288, 4.627, 20.264], [5.143, 4.853, 20.158], [3.411, 1.16, 23.829], [8.985, 2.901, 22.014], [3.558, 8.995, 16.896], [0.974, 8.153, 23.785], [0.97, 1.158, 23.78], [1.914, 1.673, 18.45], [8.523, 3.619, 17.421], [6.598, 9.343, 15.205], [10.101, 1.153, 22.305], [1.117, 10.495, 15.765], [4.852, 4.439, 14.658], [9.452, 9.661, 13.317], [3.117, 5.655, 16.713], [10.303, 6.327, 11.149], [9.024, 4.827, 15.81], [3.374, 1.704, 16.219], [7.575, 9.235, 12.497], [10.297, 3.997, 14.209], [6.684, 7.43, 13.759], [6.955, 6.735, 19.709], [2.598, 6.962, 19.106], [5.142, 1.143, 20.103], [1.913, 7.623, 17.082], [5.233, 2.774, 15.885], [4.669, 7.329, 14.77], [1.948, 3.471, 16.859], [9.486, 0.63, 17.4], [2.645, 10.506, 11.863], [1.727, 7.275, 14.967]]}, "run_times": ["melt and quench of 2 cells with the learned potential PET-MAD, 64 runs (164 atoms): 2,525 to 8,018 s each on 4 vCPUs (AMD EPYC, Intel Xeon).", "r²SCAN relaxation in VASP, 128 runs (164 atoms): 1,011 to 12,956 s each on 16 vCPUs (AMD EPYC, Intel Xeon).", "HSE06 single point in VASP, 4 runs (164 atoms): 1,352 to 2,880 s each on 16 vCPUs (AMD EPYC)."]}